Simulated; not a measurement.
{"material": "amorphous SiO₂", "defect": "Cd in place of Si", "method": "These results are calculated by density functional theory, in the hybrid HSE06 unless a key names another functional. The film is modelled by 6 periodic cells, with no surface, which were chosen from 12 for a low energy, a wide gap and few dangling bonds. First the learned potential PET-MAD-S 1.6 quenched them from the melt at about 80 K/ps, with springs to keep hot anions from pairing. r²SCAN then aged each by keeping whichever of over 100 local disturbances lowered it, and r²SCAN+rVV10 relaxed it to zero stress. Plain r²SCAN then relaxed its atoms once more. Each site is a random Si atom of a cell. The film only relaxes about the defect, and isn't melted or annealed with it, so an impurity that was there during growth may be bonded otherwise. Our plane-wave PAW DFT code relaxed each charge at fixed volume and spin, first in r²SCAN (500 eV) from distorted starts and from the neighbouring charges' structures, and then in HSE06 (450 eV) from the best of those, at the k-point (¼, ¼, ¼), with Γ too for the band edges. Spin–orbit coupling and zero-point motion are left out. Charged cells have Kumagai and Oba's correction, and vertical levels that of Gake et al., both in our own code, with the film's dielectric constants from perturbation theory in r²SCAN, at Γ in one to three of its cells.", "known_error": "In our tests, mostly on vacancies, H and main-group guests in oxides and nitrides, a site's thermodynamic level in HSE06 moved by 0.05 eV in VASP at the same structures (root mean square), by 0.2 in a cell four times as large, and by 0.2 with 60% more starts, which moved a mean of six sites by 0.1. Most hardly moved, and a few by 1 eV or more. Those starts moved HSE06's vertical levels by 0.4 eV, and formation energies in both HSE06 and r²SCAN by 0.2, apart from two sites in Si₃N₄. Where we compared them, HSE06's gaps of such cells lay from about 1.5 eV under measured ones (SiO₂ and AlN) to about 1 over (Nb₂O₅), so whether a level near an edge is in a real film's gap isn't settled.", "check_against_measurements": "In HSE06, eleven vertical levels in amorphous oxides were 0.9 eV from measured absorption, photoemission and detrapping energies (root mean square), which misses our bar of 0.6, though an absorption also has the attraction that these leave out. The error in a change was 1.2 eV, against 2.1 for predicting none. HSE06's thermodynamic levels in two silicate glasses failed against redox potentials in melts: under 80% of pairs were in order, and changes were worse than predicting none. A melt compensates each charge and these cells don't, and the errors follow the defect's charge, by about 1 eV for each unit.", "warnings": ["Some of these results are doubtful; see the notes after them."], "definitions": "A level is the Fermi level at which two relaxed charges are equal in energy, whatever barrier lies between them. A vertical level keeps the atoms of its first charge, and has no attraction between electron and hole. Each method's edges are its own highest filled and lowest empty levels of the same cell with nothing added. They can be tail states, and they and the film's own traps can lie on the miscoordinated atoms that a fast quench leaves. U is the level at which a charge gains an electron less that at which it loses one. It is given only at sites where every carrier is on or beside the defect, and the spin on the Cd changes in both steps with no bond between anions made or broken, so its mean needn't be the difference of the mean levels. A carrier counts as spread if under about half of it lies in a sphere of 15 atoms' volume. So small a cell can't hold a shallow, hydrogen-like state. A state with no unpaired electron is spin-restricted. Each method has its own state of each charge, which is the lowest that it found, except that one with a spread carrier has to be 0.7 eV lower to count, and one with a carrier trapped elsewhere 0.5 eV. Charges that weren't tried can be lower, as the film itself can trap further carriers. A bond is any contact within 0.45 Å of the covalent radii's sum that no third atom bridges at over 80°. Formation energies have the Fermi level at the method's own valence edge, and exchange atoms with hcp Cd and Si. They leave out what the glass itself gained, where undoing the defect shows a gain. If the Cd held all the change, its formal valence would be the charge plus 4. An atom's spin or share is that in its Voronoi cell.", "charges_tried": ["0", "−1", "−2"], "site": "1 of 6", "place_angstrom": [0.66, 2.57, 7.66], "bonds_of_the_Si_that_was_there_in_r2scan": "O at 1.60, O at 1.61, O at 1.62, O at 1.65 Å", "the_host_cells_atoms_by_number_of_bonds_in_r2scan": {"O": {"2": 72}, "Si": {"4": 36}}, "structure_before_relaxing_made_from_the_r2scan_host": {"lattice_angstrom": [[11.376, -0.183, 0.083], [-0.183, 11.779, 0.377], [0.083, 0.377, 11.96]], "positions_angstrom": {"O1": [1.97, 9.82, 11.91], "O2": [2.3, 9.64, 4.19], "O3": [10.48, 2.21, 10.49], "O4": [1.3, 4.61, 3.98], "O5": [5.87, 3.27, 6.01], "O6": [4.55, 8.43, 3.78], "O7": [4.61, 11.02, 4.01], "O8": [11.03, 9.3, 10.87], "O9": [1.16, 7.24, 3.78], "O10": [1.61, 10.75, 9.49], "O11": [3.93, 6.27, 11.7], "O12": [4.97, 10.13, 6.44], "O13": [10.45, 5.49, 7.13], "O14": [9.49, 6.19, 12.12], "O15": [6.29, 6.56, 4.25], "O16": [8.74, 8.62, 4.32], "O17": [3.85, 6.69, 9.14], "O18": [0.23, 9.35, 2.57], "O19": [5.28, 1.68, 1.22], "O20": [6.49, 10.69, 10.13], "O21": [9.2, 9.83, 6.56], "O22": [8.81, 4.47, 2.39], "O23": [4.32, 10.02, 8.95], "O24": [0.41, 2.1, 4.07], "O25": [6.4, 5.69, 6.76], "O26": [2.71, 11.08, 7.15], "O27": [5.01, 6.68, 1.91], "O28": [6.47, 3.86, 8.61], "O29": [10.86, 10.85, 0.69], "O30": [0.01, 9.15, 5.22], "O31": [6.12, 5.9, 10.27], "O32": [1.33, 6.48, 8.06], "O33": [1.57, 1.25, 7.79], "O34": [4.58, 4.18, 1.63], "O35": [8.68, 10.7, 11.4], "O36": [2.53, 0.57, 12.23], "O37": [7.26, 2.81, 3.79], "O38": [0.4, 1.68, 1.44], "O39": [8.39, 0.94, 9.36], "O40": [8.34, 3.88, 6.79], "O41": [9.13, 7.06, 2.36], "O42": [0.98, 3.34, 6.29], "O43": [11.14, 4.56, 11.08], "O44": [3.51, 9.99, 1.9], "O45": [5.22, 8.38, 10.73], "O46": [10.27, 3.97, 5.01], "O47": [10.62, 11.44, 3.35], "O48": [2.98, 8.46, 7.41], "O49": [6.85, 8.41, 2.46], "O50": [8.49, 4.7, 10.19], "O51": [8.59, 6.02, 5.35], "O52": [1.84, 8.19, 9.87], "O53": [10.85, 8.11, 7.69], "O54": [10.34, 6.46, 9.56], "O55": [6.0, 0.86, 5.24], "O56": [10.48, 1.89, 7.87], "O57": [2.49, 5.82, 1.98], "O58": [6.36, 3.37, 11.1], "O59": [7.77, 2.43, 1.17], "O60": [2.82, 2.29, 1.79], "O61": [9.56, 1.97, 2.91], "O62": [0.11, 10.85, 7.28], "O63": [9.08, 9.69, 2.03], "O64": [10.58, 11.65, 9.97], "O65": [0.95, 3.55, 8.92], "O66": [7.04, 0.82, 11.59], "O67": [11.23, 5.51, 2.11], "O68": [4.67, 2.54, 3.69], "O69": [4.29, 10.86, 11.42], "O70": [7.08, 10.49, 5.05], "O71": [1.66, 2.88, 11.32], "O72": [7.17, 8.11, 6.27], "Si73": [8.43, 8.43, 2.76], "Si74": [10.99, 1.27, 2.9], "Si75": [2.52, 7.44, 8.6], "Si76": [9.83, 5.47, 10.72], "Si77": [10.29, 10.69, 11.25], "Si78": [1.83, 1.63, 0.7], "Si79": [5.08, 9.95, 10.34], "Si80": [6.75, 4.14, 7.05], "Si81": [5.96, 2.37, 4.67], "Si82": [9.43, 4.84, 6.08], "Si83": [3.73, 9.78, 3.46], "Si84": [5.6, 11.08, 5.29], "Si85": [8.33, 2.94, 2.59], "Si86": [7.11, 6.62, 5.65], "Si87": [11.09, 6.58, 8.14], "Si88": [2.96, 10.51, 0.49], "Si89": [1.41, 11.43, 8.04], "Si90": [4.35, 2.66, 2.11], "Si91": [10.75, 9.39, 6.72], "Si92": [0.4, 3.38, 10.44], "Si93": [3.75, 9.9, 7.46], "Si94": [4.8, 6.82, 10.46], "Si95": [0.4, 3.55, 4.8], "Si96": [1.25, 9.54, 10.5], "Si97": [0.92, 8.83, 3.95], "Si98": [9.98, 1.26, 9.28], "Si99": [6.57, 1.88, 0.26], "Si100": [9.66, 5.68, 1.75], "Si101": [1.19, 5.85, 2.94], "Si102": [8.03, 9.31, 5.59], "Si103": [5.67, 7.51, 3.1], "Si104": [7.53, 11.69, 10.82], "Si105": [10.56, 10.31, 2.19], "Si106": [3.94, 5.63, 1.33], "Si107": [6.88, 4.48, 10.05], "Cd108": [0.66, 2.57, 7.66]}}, "gap_in_hse06_ev": 7.56, "gap_in_r2scan_ev": 6.42, "levels": [{"charges": "0/−1", "above_valence_edge_in_hse06_ev": 3.61, "below_conduction_edge_in_hse06_ev": 3.95, "above_valence_edge_in_r2scan_ev": 2.49, "notes_on_hse06": ["Here the spin changes on the atoms beside the Cd, and hardly on the Cd itself."]}, {"charges": "−1/−2", "above_valence_edge_in_hse06_ev": 4.37, "below_conduction_edge_in_hse06_ev": 3.19, "above_valence_edge_in_r2scan_ev": 3.49, "notes_on_hse06": ["Here the spin changes on the atoms beside the Cd, and hardly on the Cd itself."]}], "vertical_levels": [{"from_charge": "0", "to_charge": "−1", "above_valence_edge_in_hse06_ev": 7.87, "below_conduction_edge_in_hse06_ev": -0.31, "notes_on_hse06": ["Here it lies within the conduction band."]}, {"from_charge": "−1", "to_charge": "0", "above_valence_edge_in_hse06_ev": 1.02, "below_conduction_edge_in_hse06_ev": 6.55}, {"from_charge": "−1", "to_charge": "−2", "above_valence_edge_in_hse06_ev": 6.61, "below_conduction_edge_in_hse06_ev": 0.95}, {"from_charge": "−2", "to_charge": "−1", "above_valence_edge_in_hse06_ev": 2.84, "below_conduction_edge_in_hse06_ev": 4.72}], "states_in_hse06": [{"charge": "0", "unpaired_electrons": 0, "carriers": "on or beside the defect", "lowest_of_the_charges_tried_at_fermi_levels": "below 3.61 eV", "formation_energy_in_r2scan_ev": 9.11, "bonds_of_the_added_Cd": "O at 1.95, O at 2.00 Å", "new_bonds_between_anions": ["O33–O65 at 1.47 Å"], "other_minima": [{"uncorrected_energy_over_this_in_hse06_ev": -0.25, "unpaired_electrons": 0, "carriers": "some trapped elsewhere in the film"}], "unpaired_electrons_tried_in_either_method": [0, 2], "starts": {"HSE06": 3, "r²SCAN": 24}, "largest_force_ev_per_angstrom": 0.025, "relaxed_positions_of_atoms_that_moved_over_0.15_angstrom": {"O1": [2.18, 9.99, 11.68], "O2": [2.03, 9.46, 4.23], "O3": [11.21, 2.59, 9.49], "O4": [0.95, 4.42, 3.22], "O5": [6.09, 3.14, 5.84], "O6": [4.34, 8.28, 3.98], "O7": [4.33, 10.85, 4.13], "O8": [11.03, 9.39, 11.26], "O9": [1.19, 7.08, 3.45], "O10": [1.1, 10.56, 9.29], "O11": [4.22, 6.74, 11.6], "O12": [4.74, 10.69, 6.69], "O13": [10.52, 5.43, 7.27], "O14": [9.15, 6.19, 11.94], "O16": [8.37, 8.4, 4.34], "O17": [3.84, 6.97, 9.01], "O18": [-0.24, 9.25, 2.92], "O19": [5.49, 1.76, 1.01], "O20": [6.66, 11.0, 9.92], "O21": [9.13, 9.65, 6.44], "O22": [8.91, 4.58, 2.35], "O23": [4.16, 10.62, 9.21], "O24": [0.34, 2.08, 4.38], "O25": [6.41, 5.52, 6.76], "O26": [2.43, 11.63, 7.45], "O27": [4.73, 6.48, 2.18], "O28": [6.45, 3.7, 8.51], "O29": [10.68, 10.85, 1.19], "O30": [-0.14, 8.36, 5.33], "O31": [6.12, 6.01, 9.9], "O32": [1.39, 6.71, 7.91], "O33": [2.6, 3.74, 9.51], "O34": [4.53, 4.22, 1.09], "O36": [2.86, 0.56, 12.26], "O37": [7.65, 2.69, 3.7], "O38": [0.91, 1.0, 2.06], "O39": [9.05, 0.87, 9.15], "O40": [8.46, 3.8, 6.81], "O41": [8.86, 7.18, 2.12], "O42": [1.67, 3.98, 5.68], "O43": [10.66, 4.19, 11.37], "O44": [3.37, 9.77, 1.97], "O45": [5.5, 8.61, 10.28], "O46": [10.44, 4.08, 5.08], "O47": [10.23, 11.48, 3.77], "O48": [2.86, 8.98, 7.65], "O49": [6.51, 8.34, 2.47], "O50": [8.47, 4.81, 9.83], "O52": [1.68, 8.17, 9.96], "O53": [10.59, 8.04, 7.91], "O54": [10.68, 6.23, 9.73], "O55": [6.02, 0.88, 4.77], "O56": [11.49, 0.66, 7.86], "O57": [2.33, 5.75, 1.44], "O58": [6.46, 3.66, 11.07], "O59": [7.98, 2.52, 1.05], "O60": [3.03, 2.29, 1.77], "O61": [9.99, 2.16, 2.55], "O62": [0.21, 10.46, 6.79], "O63": [8.68, 9.84, 2.31], "O64": [11.0, 12.0, 10.81], "O65": [1.61, 4.64, 10.1], "O66": [7.36, 1.17, 11.19], "O67": [11.1, 5.88, 1.64], "O68": [5.05, 2.9, 3.36], "O69": [4.69, 10.75, 11.72], "O70": [6.81, 10.32, 5.21], "O71": [1.24, 2.6, 11.76], "O72": [7.05, 7.98, 6.44], "Si73": [8.09, 8.42, 2.76], "Si74": [11.1, 1.17, 3.16], "Si75": [2.47, 7.72, 8.62], "Si76": [9.73, 5.35, 10.69], "Si77": [10.35, 10.8, 11.67], "Si78": [1.97, 1.42, 0.94], "Si79": [5.28, 10.22, 10.3], "Si80": [6.85, 3.98, 6.97], "Si81": [6.21, 2.42, 4.39], "Si83": [3.5, 9.6, 3.57], "Si84": [5.42, 11.13, 5.3], "Si85": [8.63, 2.99, 2.44], "Si88": [3.19, 10.47, 0.54], "Si89": [0.9, 11.35, 7.92], "Si90": [4.54, 2.79, 1.83], "Si91": [10.62, 9.03, 6.64], "Si92": [0.53, 3.54, 10.68], "Si93": [3.55, 10.47, 7.73], "Si94": [4.94, 7.08, 10.2], "Si95": [0.54, 3.69, 4.62], "Si97": [0.73, 8.52, 3.98], "Si98": [10.67, 1.1, 9.2], "Si99": [6.78, 2.07, 0.08], "Si100": [9.5, 5.84, 1.53], "Si101": [1.06, 5.82, 2.43], "Si102": [7.82, 9.17, 5.65], "Si103": [5.45, 7.39, 3.25], "Si104": [7.85, 11.87, 10.58], "Si105": [10.2, 10.32, 2.63], "Si106": [3.9, 5.69, 1.07], "Si107": [6.86, 4.57, 9.83], "Cd108": [2.11, 3.92, 7.58]}}, {"charge": "−1", "unpaired_electrons": 1, "carriers": "on or beside the defect", "lowest_of_the_charges_tried_at_fermi_levels": "above 3.61 eV and below 4.37 eV", "formation_energy_in_r2scan_ev": 11.59, "correction_included_in_hse06_ev": 0.28, "bonds_of_the_added_Cd": "O at 2.02, O at 2.04, O at 2.16 Å", "atoms_with_most_spin": [{"atom": "O56", "spin": 0.74, "from_the_added_atom_angstrom": 2.8, "bonds": "Si at 1.63 Å"}, {"atom": "O33", "spin": 0.24, "from_the_added_atom_angstrom": 2.2, "bonds": "Si at 1.59, Cd at 2.16 Å"}], "unpaired_electrons_tried_in_either_method": [1], "starts": {"HSE06": 3, "r²SCAN": 12}, "largest_force_ev_per_angstrom": 0.055, "relaxed_positions_of_atoms_that_moved_over_0.15_angstrom": {"O2": [2.16, 9.59, 4.26], "O3": [10.85, 2.16, 10.29], "O4": [0.99, 4.56, 3.18], "O6": [4.34, 8.3, 3.8], "O7": [4.51, 10.9, 4.08], "O8": [11.0, 9.19, 11.0], "O11": [4.09, 6.46, 11.58], "O12": [4.89, 10.45, 6.59], "O14": [9.23, 6.25, 11.97], "O17": [3.89, 6.85, 9.01], "O18": [0.03, 9.31, 2.7], "O20": [6.51, 10.91, 10.11], "O22": [9.02, 4.57, 2.36], "O23": [4.26, 10.3, 9.08], "O26": [2.6, 11.4, 7.33], "O30": [-0.08, 8.91, 5.32], "O31": [6.15, 5.93, 10.04], "O32": [1.38, 6.68, 7.88], "O33": [1.04, 1.23, 8.1], "O34": [4.25, 4.19, 1.42], "O37": [7.36, 2.95, 3.69], "O38": [0.43, 1.49, 1.42], "O39": [8.6, 1.02, 9.47], "O41": [8.79, 7.14, 2.18], "O42": [1.69, 3.82, 5.58], "O43": [10.89, 4.39, 11.4], "O44": [3.35, 10.0, 1.99], "O45": [5.42, 8.47, 10.51], "O46": [10.46, 4.02, 5.0], "O48": [2.94, 8.76, 7.5], "O49": [6.63, 8.55, 2.53], "O53": [10.65, 8.05, 7.81], "O54": [10.53, 6.29, 9.63], "O55": [6.07, 0.91, 4.94], "O56": [10.36, 1.63, 7.64], "O57": [2.41, 6.13, 1.67], "O59": [7.78, 2.7, 1.07], "O60": [2.87, 2.06, 1.88], "O61": [9.58, 2.0, 2.73], "O63": [8.91, 9.8, 2.13], "O64": [10.56, 11.47, 10.03], "O65": [1.14, 4.25, 9.27], "O66": [7.14, 0.94, 11.62], "O67": [11.14, 6.07, 1.73], "O68": [4.76, 2.76, 3.58], "O69": [4.41, 10.74, 11.61], "O71": [1.74, 3.0, 11.48], "Si73": [8.22, 8.5, 2.76], "Si75": [2.52, 7.59, 8.56], "Si81": [6.05, 2.46, 4.51], "Si83": [3.59, 9.71, 3.53], "Si85": [8.43, 3.07, 2.49], "Si89": [1.2, 11.49, 8.16], "Si92": [0.52, 3.54, 10.53], "Si93": [3.66, 10.22, 7.6], "Si94": [4.91, 6.93, 10.28], "Si95": [0.58, 3.68, 4.48], "Si97": [0.8, 8.74, 4.0], "Si98": [10.23, 1.17, 9.2], "Si99": [6.62, 2.01, 0.21], "Si100": [9.55, 5.88, 1.57], "Si101": [1.07, 6.03, 2.56], "Si105": [10.43, 10.31, 2.28], "Si106": [3.89, 5.74, 1.18], "Cd108": [1.35, 3.28, 7.49]}}, {"charge": "−2", "unpaired_electrons": 0, "lowest_of_the_charges_tried_at_fermi_levels": "above 4.37 eV", "formation_energy_in_r2scan_ev": 15.09, "correction_included_in_hse06_ev": 1.49, "bonds_of_the_added_Cd": "O at 2.08, O at 2.10, O at 2.13, O at 2.21 Å", "unpaired_electrons_tried_in_either_method": [0], "starts": {"HSE06": 2, "r²SCAN": 10}, "largest_force_ev_per_angstrom": 0.033, "relaxed_positions_of_atoms_that_moved_over_0.15_angstrom": {"O3": [10.75, 2.14, 10.47], "O4": [1.02, 4.58, 3.26], "O6": [4.33, 8.35, 3.74], "O10": [1.61, 10.48, 9.43], "O14": [9.22, 6.27, 12.0], "O18": [0.04, 9.32, 2.71], "O22": [8.95, 4.55, 2.36], "O23": [4.37, 10.24, 8.98], "O30": [-0.02, 9.01, 5.37], "O32": [1.34, 6.62, 7.92], "O33": [1.7, 1.16, 8.19], "O34": [4.25, 4.2, 1.61], "O36": [2.51, 0.57, 12.07], "O39": [8.5, 0.98, 9.58], "O41": [8.78, 7.13, 2.22], "O42": [1.57, 3.84, 5.72], "O43": [10.87, 4.44, 11.45], "O44": [3.37, 10.09, 1.95], "O45": [5.3, 8.38, 10.56], "O48": [3.08, 8.52, 7.54], "O49": [6.66, 8.57, 2.57], "O52": [1.86, 8.01, 9.99], "O53": [10.74, 8.12, 7.85], "O54": [10.45, 6.33, 9.63], "O55": [6.07, 0.87, 5.08], "O56": [10.31, 1.83, 7.82], "O57": [2.41, 6.16, 1.76], "O59": [7.76, 2.64, 1.1], "O60": [2.83, 2.05, 1.87], "O63": [8.93, 9.81, 2.14], "O65": [0.94, 4.22, 9.23], "O66": [7.09, 0.83, 11.74], "O67": [11.12, 6.05, 1.81], "O69": [4.33, 10.75, 11.53], "O71": [1.71, 3.05, 11.47], "Si73": [8.26, 8.51, 2.79], "Si92": [0.43, 3.54, 10.54], "Si95": [0.55, 3.7, 4.55], "Si100": [9.53, 5.86, 1.6], "Si101": [1.06, 6.05, 2.64], "Cd108": [0.91, 2.98, 7.5]}}], "notes_on_the_results": {"warnings": ["HSE06 often shares a hole between two O in silica, as at five of our six sites of Al there, where spin resonance finds it on one."]}}